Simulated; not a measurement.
{"formula": "CaZrCl6", "space_group": "P-31c", "property": "effective masses", "method": {"name": "r²SCAN+rVV10 without spin–orbit coupling or phonons, as the bare bands' conductivity masses, averaged over each edge's carriers at 300 K", "program": "The DFT code and BoltzTraP2 26.3.1"}, "notes": ["A carrier's mass is the harmonic mean over directions.", "The distance to the next band is the least at one k-point, among the states within 0.1 eV of the edge.", "Coordinates of k are in the reciprocal axes of the conventional cell.", "The remaining notes are on the crystal's structure and ground state.", "The gap of a halide in r²SCAN+rVV10 is typically 25 to 35% too narrow, by our tests."], "caution": "Some of these results are doubtful; see the notes after them.", "values": {"electron_mass_mₑ": 7.5, "electron_masses_by_direction_mₑ": {"in the ab plane": 5.7, "along c": 21}, "electron_density_of_states_mass_mₑ": 11, "effective_density_of_conduction_states_at_300_K_per_cm3": 9.7e+20, "conduction_bottom_at": "M", "distance_to_the_next_conduction_band_eV": 0.0, "hole_mass_mₑ": 7.2, "hole_masses_by_direction_mₑ": {"in the ab plane": 9.4, "along c": 4.9}, "hole_density_of_states_mass_mₑ": 14, "effective_density_of_valence_states_at_300_K_per_cm3": 1.3e+21, "valence_top_at": "near k = (0.14, 0, 0)", "distance_to_the_next_valence_band_eV": 0.0}, "structure": {"cell": {"a": 6.397, "c": 11.93}, "sites": [["Ca", "2b", 0, 0, 0], ["Zr", "2c", "1/3", "2/3", 0.25], ["Cl", "12i", 0.0111, 0.3557, 0.1311]], "relaxed_in": "r²SCAN+rVV10", "starting_structure": "a calculated one, made by putting other elements into a structure from the Materials Project or the Crystallography Open Database and relaxing it with the learned potential PET-OMat"}, "ground_state": {"method": "r²SCAN+rVV10", "program": "dft", "energy_above_hull_meV_per_atom": 5, "magnetic_order": "none"}, "notes_on_the_results": {"notes": ["A check of the slopes at some points suggests that the interpolation makes the holes about 10% too heavy."], "on_the_method": {"known_error": "We have no test on bands as narrow as its electrons' and holes', whose masses depend strongly on the functional, and whose real carriers often hop as small polarons."}}, "run_times": {"this_property": ["r²SCAN+rVV10 single point with band energies, 5 runs (16 atoms, 32 k-points): from 8 s (bands at 28 k-points) to 27 s (bands at 320 k-points) on 16 vCPUs (Intel Xeon), summing to 79 s.", "r²SCAN+rVV10 single point with band energies, 2 runs (16 atoms, 32 k-points): 15 s (bands at 1 k-point) and 18 s (bands at 5 k-points) on 4 vCPUs (Intel Xeon).", "BoltzTraP2, band interpolation and Boltzmann transport (16 atoms, 17 bands, 318 irreducible k-points): 31 s on 4 vCPUs (Intel Xeon).", "Together these used 25 vCPU-minutes."]}}